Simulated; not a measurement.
{"formula": "Ta3Nb3Pd2", "space_group": "C2/m", "property": "electric field gradients and quadrupole couplings", "method": {"name": "r²SCAN", "program": "our DFT code", "known_error": "In our tests on 74 crystals, 83 quadrupole couplings of various elements lay typically 10% from the measured ones, and within 25% four times in five, though small ones can be far off."}, "notes": ["The gradients are for atoms at rest. Vzz is the tensor's principal value of largest size. A coupling is the size of eQVzz/h, for the isotope's tabulated quadrupole moment Q (Stone, IAEA, INDC(NDS)-0833, 2021). A site's number counts its element's sites in the structure's order.", "Spin–orbit coupling is left out, which can move the gradients at and beside Ta. In our tests it moved some heavy elements' by next to nothing, and Bi's in Bi₂Se₃ by over half.", "The gradient at Pd is what is left of large parts that cancel. In our repeats of gradients over 0.3 × 10²¹ V/m² that passed our other checks, our DFT code's and VASP's sizes differed by over a quarter at 3 of 36 sites of Pd and 12 of 55 of Pt."], "caution": "Some of these results are doubtful; see the notes after them.", "values": {"sites": {"Ta1": {"Vzz_1e21_V_per_m2": 19.5, "asymmetry": 0.4, "isotope": "181Ta", "quadrupole_coupling_size_MHz": 1495, "highest_NQR_line_MHz": 315}, "Ta2": {"Vzz_1e21_V_per_m2": 11.6, "asymmetry": 0.41, "isotope": "181Ta", "quadrupole_coupling_size_MHz": 891, "highest_NQR_line_MHz": 188}, "Nb1": {"Vzz_1e21_V_per_m2": 7.14, "asymmetry": 0.23, "Vzz_axis": "at 52° to its shortest bond (to Nb)", "isotope": "93Nb", "quadrupole_coupling_size_MHz": 55.2, "highest_NQR_line_MHz": 9.17}, "Nb2": {"Vzz_1e21_V_per_m2": 4.62, "asymmetry": 0.08, "Vzz_axis": "at 78° to its shortest bond (to Pd)", "isotope": "93Nb", "quadrupole_coupling_size_MHz": 35.7, "highest_NQR_line_MHz": 5.95}, "Pd": {"Vzz_1e21_V_per_m2": -4.02, "asymmetry": 0.28, "isotope": "105Pd", "quadrupole_coupling_size_MHz": 64.1, "highest_NQR_line_MHz": 19.0}}}, "structure": {"cell": {"a": 13.403, "b": 4.661, "c": 4.717, "beta": 110.49}, "sites": [["Ta", "2a", 0, 0, 0], ["Ta", "4i", 0.1239, 0, 0.614], ["Nb", "2d", 0, 0.5, 0.5], ["Nb", "4i", 0.3772, 0, 0.8653], ["Pd", "4i", 0.25, 0, 0.2158]], "relaxed_in": "r²SCAN", "starting_structure": "a calculated one from the Alexandria database"}, "ground_state": {"method": "r²SCAN", "program": "our DFT code", "energy_above_hull_meV_per_atom": 89, "magnetic_order": "none"}, "notes_on_the_results": {"notes": ["By Löwdin's projections, Nb1's d orbitals hold 4.47 electrons, and dxy + dx²−y² − (dxz + dyz)/2 − dz² is −0.04, with z along the axis of Vzz; Nb2's d orbitals hold 4.29 electrons, and dxy + dx²−y² − (dxz + dyz)/2 − dz² is +0.04, with z along the axis of Vzz. These counts move charge from anions to cations, so they compare only between sites with like neighbours, and to about 0.03 electron. A positive imbalance makes Vzz more positive, but uneven p orbitals, which aren't counted, often outweigh it.", "At Ta1, Ta2 and Pd, a coarser mesh of k-points may change the gradient by up to a quarter, or by 0.04 × 10²¹ V/m² where it is small."]}, "run_times": {"this_property": ["Our DFT code, r²SCAN single point with electric field gradients, 2 runs (8 atoms): 27 s (3,060 k-points) and 32 s (1,536 k-points) on 16 vCPUs.", "Our DFT code, r²SCAN single point (8 atoms, 675 k-points): 12 s on 16 vCPUs (AMD EPYC).", "Together these used 19 vCPU-minutes."]}}